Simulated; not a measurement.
{"formula": "VCo2Pt2", "space_group": "Cmcm", "property": "plasma frequency and Fermi velocity", "method": {"name": "r²SCAN", "program": "The DFT code and BoltzTraP2 26.3.1", "known_error": "In our tests on 28 metals, its plasma frequencies missed the measured ones by 13% in the median and were mostly too high, most of all in the magnets Fe and FeSn, at 1.7 and 2.6 times the measured."}, "notes": ["BoltzTraP2 interpolated the bands from 1770 irreducible k-points. The sums over the Fermi surface are at 300 K, without spin–orbit coupling. The plasma frequency is Drude's, unscreened. All electrons are taken to have one mean free path λ, which isn't calculated. Correlations that make electrons heavier are left out.", "These are the figures of the magnetic order that is given, and can change much with that order.", "The remaining notes are on the crystal's structure and ground state.", "r²SCAN puts the magnetic metals Cr, Fe and Co too low in energy beside many of their compounds, so one that has been made can seem unstable, most of all where that element is among its competing phases.", "r²SCAN can give a metal moments that are too large, or that the real one lacks, and can choose the wrong order."], "values": {"plasma_frequency_eV": 3.7, "rms_fermi_velocity_1e5_m_per_s": 3.3, "resistivity_times_mean_free_path_1e-16_ohm_m2": 13.7, "lowest_plasma_frequency_eV": 2.66, "highest_plasma_frequency_eV": 4.26, "resistivity_times_mean_free_path_along_best_axis_1e-16_ohm_m2": 10.4, "resistivity_times_mean_free_path_along_worst_axis_1e-16_ohm_m2": 26.9, "spin_polarisation_of_current_percent": -4}, "structure": {"cell": {"a": 3.784, "b": 18.505, "c": 3.768}, "sites": [["V", "4c", 0, 0.147, 0.25], ["Co", "4c", 0, 0.3543, 0.25], ["Co", "4c", 0, 0.553, 0.25], ["Pt", "4c", 0, 0.7491, 0.25], ["Pt", "4c", 0, 0.9475, 0.25]], "relaxed_in": "r²SCAN", "starting_structure": "a calculated one from the Alexandria database"}, "ground_state": {"method": "r²SCAN", "program": "dft", "energy_above_hull_meV_per_atom": 57, "magnetic_order": "ferrimagnetic"}, "notes_on_the_results": {"notes": ["The plasma frequency is 4.26 eV along c, 3.99 along a and 2.66 along b, with a root mean square of 3.70.", "The resistivity times λ is 10.4 × 10⁻¹⁶ Ω m² along c, 11.6 along a and 26.9 along b, with a harmonic mean of 13.7.", "The mean plasma frequency is 2.57 eV for the majority spin and 2.67 eV for the minority spin, which add in squares. In these sums the two spins have 0.16 and 0.48 states per eV and atom, with root-mean-square velocities of 4.62 and 2.74 × 10⁵ m/s. With one relaxation time, the current's spin polarisation is 4%, in favour of the minority spin."]}, "run_times": {"this_property": ["r²SCAN single point with band energies, 11 runs (10 atoms, 720 k-points, spin-polarised): from 26 s (bands at 108 k-points) to 67 s (bands at 320 k-points) on 16 vCPUs (Intel Xeon), summing to 9.1 min.", "BoltzTraP2, band interpolation and Boltzmann transport, 4 runs (10 atoms): from 7 s (18 bands, 108 irreducible k-points) to 47 s (19 bands, 1,770 irreducible k-points) on 4 vCPUs (Intel Xeon), summing to 71 s.", "Together these used 2.5 vCPU-hours."]}}